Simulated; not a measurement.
{"formula": "Co3In2O8", "space_group": "C2/m", "property": "relaxed structure and formation energy", "method": {"name": "r²SCAN+U (U = 2.3 eV on Co)", "program": "dft", "known_error": "On oxides and halides with a U in our tests, it missed measured formation enthalpies by 0.03 eV per atom and volumes by 1% on average. Its competing phases and elements may have used any of our builds. Put on one zero, their energies agreed within 0.13 meV per atom in nine of ten, but about one magnetic run in fifty ended in another state."}, "notes": ["The hull is built from a list of measured and predicted phases of these elements, in the same method. Most of those were relaxed by a learned potential and then loosely by DFT, which in a few left the potential's cell as it was.", "The energies of the metals with a U, and of O₂, F₂ and Cl₂, each have a shift that is fitted to measured formation enthalpies.", "A label such as Co1 counts that element's sites, in the structure's order.", "The formation energy is relative to Co's fitted energy, tetragonal In and O₂'s fitted energy.", "r²SCAN+U can choose the wrong magnetic order, or give one to a crystal that really has none."], "caution": "Some of these results are doubtful; see the notes after them.", "values": {"formation_energy_eV_per_atom": -1.396, "energy_above_hull_meV_per_atom": 55, "band_gap_eV": 0.0, "states_at_fermi_level_per_eV_per_atom": 0.21, "unenhanced_sommerfeld_coefficient_mJ_per_K2_per_mol_of_atoms": 0.49, "density_g_per_cm3": 6.55, "volume_Å3_per_atom": 10.42, "magnetic_order": "ferromagnetic", "kind_of_order_is_decided_in_this_method": false, "net_moment_μB_per_formula_unit": 1.0, "dimensions_of_bonding": 3, "is_polar": false, "nearest_neighbours_Å": {"Co–O": 1.85, "In–O": 2.11}, "neighbours": {"Co1": "6 O (4 at 1.90 and 2 at 1.91 Å) [CoO₆ octahedron, angles 84 to 96°]", "Co2": "6 O (2 at 1.85, 2 at 1.89 and 2 at 1.93 Å) [CoO₆ octahedron, angles 81 to 99°]", "In": "6 O (1 at 2.11, 2 at 2.13 and 3 at 2.24 Å) [InO₆ trigonal prism]", "O1": "3 Co (1 at 1.91 and 2 at 1.93 Å) and 1 In at 2.24 Å", "O2": "2 Co at 1.85 Å (99° apart) and 1 In at 2.11 Å", "O3": "2 Co at 1.89 and 1.90 Å (96° apart) and 2 In at 2.13 and 2.24 Å"}, "shortest_distances_of_other_pairs_Å": {"Co–Co": 2.81, "Co–In": 3.14, "In–In": 3.41}, "lowest_mixture_of_other_formulas": [{"formula": "Co3O4", "space_group": "Fd-3m", "share_of_atoms": 0.538, "formation_energy_eV_per_atom": -1.309, "structure_is_from": "the Materials Project"}, {"formula": "In2O3", "space_group": "Ia-3", "share_of_atoms": 0.385, "formation_energy_eV_per_atom": -1.94, "structure_is_from": "the Materials Project"}, {"formula": "O2", "share_of_atoms": 0.077}], "energy_above_that_mixture_meV_per_atom": 55}, "structure": {"cell": {"a": 10.403, "b": 5.724, "c": 4.837, "beta": 109.92}, "sites": [["Co", "2a", 0, 0, 0], ["Co", "4h", 0, 0.2546, 0.5], ["In", "4i", 0.277, 0, 0.8354], ["O", "4i", 0.1006, 0, 0.4116], ["O", "4i", 0.3966, 0, 0.5608], ["O", "8j", 0.1117, 0.2224, 0.8975]], "relaxed_in": "r²SCAN+U (U = 2.3 eV on Co)", "before_relaxation": {"source": "a calculated one from the Alexandria database", "space_group": "C2/m", "cell": {"a": 10.494, "b": 5.802, "c": 4.897, "beta": 109.72}, "sites": [["Co", "2a", 0, 0, 0], ["Co", "4h", 0, 0.254, 0.5], ["In", "4i", 0.2784, 0, 0.8367], ["O", "4i", 0.0999, 0, 0.4106], ["O", "4i", 0.3975, 0, 0.5609], ["O", "8j", 0.1118, 0.2208, 0.8952]]}}, "notes_on_the_results": {"notes": ["A learned potential took the relaxation's first steps, and DFT finished it. Its relaxation looked for no distortion of lower symmetry, except any that an order of spins or orbitals brings. A separate calculation of its harmonic phonons, in the same method, gave an imaginary mode. That may mean that the crystal would distort at 0 K, but in a metal or a magnet it can also be only an error of that calculation. These values are for the structure as given.", "The states at the Fermi level are averaged over about 0.1 eV. Its bands overlap so little that this average may be what gives it most of them, so they and the Sommerfeld coefficient are only rough.", "A like structure relaxes to a lower minimum, which may have another magnetic order, so the kind of order isn't decided.", "Through its 6 O, Co1 shares edges with 4 Co and 2 In, and corners with 6 In. Through its 6 O, Co2 shares edges with 4 Co and 2 In, and corners with 4 In. Through its 6 O, In shares edges with 3 Co and 2 In, and corners with 7 Co.", "Another structure of this formula, one from Alexandria in space group C2/m, which starts out like the crystal and relaxes to a lower minimum, lies 9 meV per atom below the crystal. That structure has a formation energy of −1.405 eV per atom and 10.4 Å³ per atom, and is listed with 13 atoms in its primitive cell. On its own mesh of k-points, that structure's gap is 1.1 eV in r²SCAN+U (a full calculation may find another magnetic order, and a gap that differs by about 1 eV).", "Occupations of the d shells' natural orbitals, out of 1 for each spin, with U = 2.3 eV on Co: Co1, 0.99 × 3, 0.33, 0.32 in both spins; Co2, majority 1.00, 0.99 × 2, 0.37 × 2 and minority 0.99, 0.92, 0.86, 0.37, 0.36.", "The electrons with a U may settle in several states, and this is the lowest that a search found in this cell.", "Any gap is under 0.05 eV, as the valence and conduction bands touch or nearly do.", "The crystal comes out as a metal with its U, which suits insulators: a U favours moments, and an order of charges or orbitals that would open a gap can be missed."]}, "run_times": {"relaxation_and_ground_state": ["The learned potential PET-OMat, first guess at the structure, which DFT may not use (13 atoms): 7 s on 4 vCPUs (Intel Xeon).", "r²SCAN+U single point, 24 runs (13 atoms): from 10 s (135 k-points, light settings) to 64 s (72 k-points, spin-polarised) on 4 vCPUs (AMD EPYC), summing to 10 min.", "r²SCAN+U single point, 19 runs: from 10 s (13 atoms, 675 k-points) to 66 s (26 atoms, 108 k-points, spin-polarised, light settings) on 16 vCPUs (AMD EPYC), summing to 8.6 min.", "r²SCAN+U search for the lowest filling of the orbitals, 3 runs (13 atoms, 24 k-points, spin-polarised, light settings): 65 s to 5.4 min each on 4 vCPUs (AMD EPYC), summing to 9.5 min.", "r²SCAN+U relaxation, 7 runs: from 16 s (13 atoms, 320 k-points, 5 steps) to 3.9 min (26 atoms, 140 k-points, spin-polarised, 21 steps) on 16 vCPUs (AMD EPYC), summing to 8.1 min.", "r²SCAN+U single point, 2 runs (13 atoms, 60 k-points, spin-polarised): 30 to 51 s each on 4 vCPUs (AMD EPYC).", "r²SCAN+U single point with band energies, 5 runs (13 atoms, 675 k-points, spin-polarised): from 21 s (bands at 34 k-points) to 40 s (bands at 477 k-points) on 16 vCPUs (AMD EPYC), summing to 2.4 min.", "Together these used 6.5 vCPU-hours."]}}